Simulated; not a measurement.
{"formula": "Na2Nb4O7(SeO3)4", "space_group": "P-1", "property": "spin–orbit splittings at the band edges", "method": {"name": "r²SCAN with spin–orbit coupling", "program": "dft", "known_error": "In our tests on 11 semiconductors with no atom heavier than tellurium, r²SCAN's split-off energies were typically 5% under the measured ones (in Carrier and Wei, arXiv:cond-mat/0403409), while its gaps are usually too narrow, and its spin splittings have had only one test against measurement (Sakano et al., arXiv:1205.3005)."}, "notes": ["The bands, and so the gap, were made self-consistent with spin–orbit coupling, with no atom moved.", "The crystal has an inversion, which with time reversal keeps every level twofold, so no band's spins are split.", "Coordinates of k are in the reciprocal axes of the conventional cell.", "The remaining notes are on the crystal's structure and ground state.", "The gap in r²SCAN is typically 20 to 30% too narrow, by our tests."], "values": {"r²SCAN_gap_without_the_coupling_eV": 2.92, "r²SCAN_gap_with_the_coupling_eV": 2.91, "valence_top_at": "zone-boundary point k = (0.5, −0.5, 0.5)", "conduction_bottom_at": "zone-boundary point k = (0, 0.5, −0.5)", "valence_spin_splitting_meV": 0, "valence_spin_splitting_coefficient_α_eV_Å": 0, "conduction_spin_splitting_meV": 0, "conduction_spin_splitting_coefficient_α_eV_Å": 0}, "structure": {"cell": {"a": 3.944, "b": 10.198, "c": 10.942, "alpha": 106.09, "beta": 90.04, "gamma": 97.76}, "sites": [["Na", "2i", 0.2726, 0.4367, 0.3612], ["Nb", "2i", 0.0688, 0.054, 0.1816], ["Nb", "2i", 0.1613, 0.3137, 0.7956], ["Se", "2i", 0.157, 0.6758, 0.9159], ["Se", "2i", 0.216, 0.7821, 0.5141], ["O", "1a", 0, 0, 0], ["O", "2i", 0.042, 0.1282, 0.7997], ["O", "2i", 0.0646, 0.1501, 0.3738], ["O", "2i", 0.1042, 0.262, 0.1714], ["O", "2i", 0.101, 0.276, 0.6095], ["O", "2i", 0.1442, 0.3781, 0.9882], ["O", "2i", 0.189, 0.5256, 0.8029], ["O", "2i", 0.259, 0.6336, 0.542], ["O", "2i", 0.3781, 0.6746, 0.206], ["O", "2i", 0.4683, 0.9276, 0.8072]], "relaxed_in": "r²SCAN", "starting_structure": "a calculated one from the Materials Project"}, "ground_state": {"method": "r²SCAN", "program": "dft", "energy_above_hull_meV_per_atom": 0, "magnetic_order": "none"}, "notes_on_the_results": {"notes": ["Without the coupling, neither edge is a threefold level that lies clear of the other bands, so no split-off energy is given."]}, "run_times": {"this_property": ["r²SCAN+SOC single point with band energies (29 atoms, 24 k-points, with a search for the band edges over many further k-points): 32 s on 16 vCPUs (AMD EPYC)."]}}